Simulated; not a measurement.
{"formula": "HfNiIrAl", "space_group": "F-43m", "property": "surface energy and work function", "of": {"face": "(1 1 0)", "termination": "HfNiIrAl, with HfNiIrAl at 2.19 Å beneath it as cut"}, "method": {"name": "r²SCAN on a slab", "program": "dft", "known_error": "In our r²SCAN tests on four faces of Fe and Ni, work functions were 0.25 to 1.0 eV too low, and Fe's mean surface energy matched measurement; other magnets' are untested."}, "notes": ["The slab was started in the crystal's magnetic order, and no other was tried at the face.", "The surface stress is rough: in our test on one face of a metal, it went from 0.8 to 1.9 N/m with the mesh and the thickness.", "The moments are sizes, for each element's outermost atoms, however deep those lie. Each is within a sphere whose radius is about 0.4 of its atom's shortest bond, so a change in that bond at the face changes the value by that alone.", "The cut breaks 14.7 Hf–Al (3.10 Å), 14.7 Ni–Ir (3.10 Å), 7.4 Hf–Ir (2.68 Å), 7.4 Hf–Ni (2.68 Å), 7.4 Ir–Al (2.68 Å) and 7.4 Ni–Al (2.68 Å) bonds per nm², for the two new faces together.", "The slab is bare and stoichiometric. A learned potential (PET-OMat) chose its cut and starting positions, from which r²SCAN relaxed it. A reconstruction may have been missed, and no other thickness was tried.", "The values leave out spin–orbit coupling.", "The remaining notes are on the crystal's structure and ground state.", "r²SCAN can give a metal moments that are too large, or that the real one lacks, and can choose the wrong order."], "structure": {"cell": {"a": 6.195}, "sites": [["Hf", "4a", 0, 0, 0], ["Ni", "4c", 0.25, 0.25, 0.25], ["Ir", "4d", 0.75, 0.75, 0.75], ["Al", "4b", 0.5, 0.5, 0.5]], "relaxed_in": "r²SCAN", "starting_structure": "a calculated one from the Alexandria database", "slab": {"atoms": 40, "thickness_A": 11.0, "surface_cell": {"a": 7.59, "b": 7.59, "gamma": 70.5}}}, "values": {"surface_energy_J_per_m2": 1.93, "work_function_eV": 4.28, "tensile_surface_stress_averaged_over_directions_N_per_m": 4.0, "outer_atoms_move_out_from_slab_middle_A": {"Ir": -0.14, "Al": -0.02, "Ni": -0.21, "Hf": 0.07}, "moment_within_spheres_of_topmost_atoms_μB": {"Ni": 0.06}, "their_moment_within_spheres_in_the_crystal_μB": {"Ni": 0.67}}, "ground_state": {"method": "r²SCAN", "program": "dft", "energy_above_hull_meV_per_atom": 9, "magnetic_order": "antiferromagnetic"}, "notes_on_the_results": {"notes": ["The remaining notes are on the crystal's structure and ground state.", "Spin–orbit coupling takes the ground state's density of states at the Fermi level from 0.05 to 0.10 per eV per atom."]}, "run_times": {"this_property": ["The learned potential PET-OMat, first guess at the structure, which DFT may not use (8 atoms): 9 s on 4 vCPUs (AMD EPYC).", "The learned potential PET-OMat, screening and relaxations of candidate slabs, 3 runs (at most 96 atoms): from 37 s (1 face) to 86 s (8 faces) on 16 vCPUs (AMD EPYC), summing to 2.8 min.", "r²SCAN relaxation in a fixed cell, 10 runs (spin-polarised, cell with vacuum): from 31 s (16 atoms, 81 k-points, 4 steps) to 8.9 min (32 atoms, 45 k-points, 6 steps) on 16 vCPUs (Intel Xeon), summing to 33 min.", "r²SCAN single point, 9 runs (spin-polarised): from 45 s (16 atoms, 169 k-points, cell with vacuum) to 7.2 min (32 atoms, 104 k-points, cell with vacuum) on 16 vCPUs (Intel Xeon), summing to 33 min.", "Together these used 18 vCPU-hours.", "These runs were for 5 cuts of its faces together."]}}